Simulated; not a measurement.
{"formula": "TlV3O8", "space_group": "P2_1/m", "property": "infrared spectrum", "method": {"name": "r²SCAN, from the harmonic vibrations at Γ and the Born charges", "program": "dft", "known_error": "In our tests of r²SCAN on 200 measured infrared and Raman lines of 41 crystals, half of the frequencies were within 1.6% and nine in ten within 7%, soft ones worst, but no intensity was compared with a measurement."}, "notes": ["By symmetry, the optical modes are 20Ag + 16Bg, seen in Raman spectra alone; and 15Au + 18Bu, seen in infrared spectra alone.", "Only a few kinds of bond are examined in naming a mode's motion, so it may also stretch others.", "The lines are at their harmonic, transverse frequencies. Stability away from Γ wasn't calculated. Intensities are areas, averaged over directions and for a mole of the formula as it's written. A relative one has the largest as 100, and is null where symmetry forbids the line. Brackets give the direction of the field that is absorbed. Only the main shares of the kinetic energy are given.", "The values leave out spin–orbit coupling.", "The remaining notes are on the crystal's structure and ground state.", "The gap in r²SCAN is typically 20 to 30% too narrow, by our tests."], "caution": "The crystal's structure or ground state is in some doubt; see the notes after the results.", "values": {"infrared_active_lines": 33, "strongest_line_cm-1": 493, "its_intensity_km_per_mol": 2418, "total_intensity_km_per_mol": 13762, "highest_polar_longitudinal_frequency_cm-1": 1059, "lines": [{"frequency_cm-1": 27, "symmetry": "Au (∥ b)", "relative_intensity": 1, "raman_active": false, "kinetic_energy": "Tl 57%, V 21%, O 21%"}, {"frequency_cm-1": 30, "symmetry": "Ag", "relative_intensity": null, "raman_active": true, "kinetic_energy": "Tl 99%"}, {"frequency_cm-1": 36, "symmetry": "Bg", "relative_intensity": null, "raman_active": true, "kinetic_energy": "Tl 100%"}, {"frequency_cm-1": 43, "symmetry": "Bu (⊥ b)", "relative_intensity": 1, "raman_active": false, "kinetic_energy": "Tl 58%, V 23%, O 20%"}, {"frequency_cm-1": 44, "symmetry": "Ag", "relative_intensity": null, "raman_active": true, "kinetic_energy": "Tl 99%"}, {"frequency_cm-1": 65, "symmetry": "Bu (⊥ b)", "relative_intensity": 4, "raman_active": false, "kinetic_energy": "Tl 57%, O 22%, V 20%"}, {"frequency_cm-1": 75, "symmetry": "Au (∥ b)", "relative_intensity": 0, "raman_active": false, "kinetic_energy": "O 66%, V 34%"}, {"frequency_cm-1": 110, "symmetry": "Bg", "relative_intensity": null, "raman_active": true, "kinetic_energy": "O 55%, V 45%"}, {"frequency_cm-1": 123, "symmetry": "Ag", "relative_intensity": null, "raman_active": true, "kinetic_energy": "V 54%, O 45%"}, {"frequency_cm-1": 127, "symmetry": "Ag", "relative_intensity": null, "raman_active": true, "kinetic_energy": "O 58%, V 41%"}, {"frequency_cm-1": 146, "symmetry": "Au (∥ b)", "relative_intensity": 0, "raman_active": false, "kinetic_energy": "O 63%, V 37%"}, {"frequency_cm-1": 149, "symmetry": "Bu (⊥ b)", "relative_intensity": 0, "raman_active": false, "kinetic_energy": "O 73%, V 27%"}, {"frequency_cm-1": 152, "symmetry": "Bg", "relative_intensity": null, "raman_active": true, "kinetic_energy": "V 60%, O 40%"}, {"frequency_cm-1": 171, "symmetry": "Bg", "relative_intensity": null, "raman_active": true, "kinetic_energy": "O 69%, V 31%"}, {"frequency_cm-1": 183, "symmetry": "Au (∥ b)", "relative_intensity": 0, "raman_active": false, "kinetic_energy": "O 85%"}, {"frequency_cm-1": 184, "symmetry": "Bu (⊥ b)", "relative_intensity": 0, "raman_active": false, "kinetic_energy": "O 59%, V 41%"}, {"frequency_cm-1": 186, "symmetry": "Ag", "relative_intensity": null, "raman_active": true, "kinetic_energy": "O 54%, V 45%"}, {"frequency_cm-1": 188, "symmetry": "Bg", "relative_intensity": null, "raman_active": true, "kinetic_energy": "O 85%"}, {"frequency_cm-1": 209, "symmetry": "Ag", "relative_intensity": null, "raman_active": true, "kinetic_energy": "O 80%, V 20%"}, {"frequency_cm-1": 216, "symmetry": "Ag", "relative_intensity": null, "raman_active": true, "kinetic_energy": "O 77%, V 23%"}, {"frequency_cm-1": 227, "symmetry": "Bg", "relative_intensity": null, "raman_active": true, "kinetic_energy": "O 80%, V 20%"}, {"frequency_cm-1": 227, "symmetry": "Bu (⊥ b)", "relative_intensity": 11, "raman_active": false, "kinetic_energy": "O 90%"}, {"frequency_cm-1": 238, "symmetry": "Bu (⊥ b)", "relative_intensity": 13, "raman_active": false, "kinetic_energy": "O 86%"}, {"frequency_cm-1": 242, "symmetry": "Ag", "relative_intensity": null, "raman_active": true, "kinetic_energy": "O 63%, V 37%"}, {"frequency_cm-1": 252, "symmetry": "Au (∥ b)", "relative_intensity": 14, "raman_active": false, "kinetic_energy": "O 66%, V 34%"}, {"frequency_cm-1": 263, "symmetry": "Bg", "relative_intensity": null, "raman_active": true, "kinetic_energy": "O 67%, V 33%"}, {"frequency_cm-1": 263, "symmetry": "Au (∥ b)", "relative_intensity": 23, "raman_active": false, "kinetic_energy": "O 83%, V 17%"}, {"frequency_cm-1": 267, "symmetry": "Ag", "relative_intensity": null, "raman_active": true, "kinetic_energy": "O 70%, V 30%"}, {"frequency_cm-1": 287, "symmetry": "Bu (⊥ b)", "relative_intensity": 0, "raman_active": false, "kinetic_energy": "O 63%, V 37%"}, {"frequency_cm-1": 296, "symmetry": "Bu (⊥ b)", "relative_intensity": 75, "raman_active": false, "kinetic_energy": "V 59%, O 41%"}, {"frequency_cm-1": 300, "symmetry": "Au (∥ b)", "relative_intensity": 37, "raman_active": false, "kinetic_energy": "O 69%, V 31%"}, {"frequency_cm-1": 300, "symmetry": "Bg", "relative_intensity": null, "raman_active": true, "kinetic_energy": "O 76%, V 24%"}, {"frequency_cm-1": 300, "symmetry": "Ag", "relative_intensity": null, "raman_active": true, "kinetic_energy": "O 56%, V 44%"}, {"frequency_cm-1": 320, "symmetry": "Bg", "relative_intensity": null, "raman_active": true, "kinetic_energy": "O 73%, V 27%"}, {"frequency_cm-1": 320, "symmetry": "Ag", "relative_intensity": null, "raman_active": true, "kinetic_energy": "O 84%, V 16%"}, {"frequency_cm-1": 336, "symmetry": "Au (∥ b)", "relative_intensity": 2, "raman_active": false, "kinetic_energy": "O 52%, V 48%"}, {"frequency_cm-1": 348, "symmetry": "Au (∥ b)", "relative_intensity": 8, "raman_active": false, "kinetic_energy": "O 50%, V 50%"}, {"frequency_cm-1": 364, "symmetry": "Bu (⊥ b)", "relative_intensity": 1, "raman_active": false, "kinetic_energy": "O 79%, V 21%"}, {"frequency_cm-1": 387, "symmetry": "Ag", "relative_intensity": null, "raman_active": true, "kinetic_energy": "O 79%, V 21%"}, {"frequency_cm-1": 390, "symmetry": "Bg", "relative_intensity": null, "raman_active": true, "kinetic_energy": "V 54%, O 46%"}, {"frequency_cm-1": 407, "symmetry": "Bu (⊥ b)", "relative_intensity": 0, "raman_active": false, "kinetic_energy": "O 88%"}, {"frequency_cm-1": 407, "symmetry": "Au (∥ b)", "relative_intensity": 15, "raman_active": false, "kinetic_energy": "O 98%"}, {"frequency_cm-1": 419, "symmetry": "Bu (⊥ b)", "relative_intensity": 28, "raman_active": false, "kinetic_energy": "O 95%"}, {"frequency_cm-1": 445, "symmetry": "Ag", "relative_intensity": null, "raman_active": true, "kinetic_energy": "O 78%, V 22%"}, {"frequency_cm-1": 450, "symmetry": "Bu (⊥ b)", "relative_intensity": 15, "raman_active": false, "kinetic_energy": "O 82%, V 18%"}, {"frequency_cm-1": 455, "symmetry": "Bg", "relative_intensity": null, "raman_active": true, "kinetic_energy": "O 92%"}, {"frequency_cm-1": 470, "symmetry": "Au (∥ b)", "relative_intensity": 7, "raman_active": false, "kinetic_energy": "O 91%"}, {"frequency_cm-1": 493, "symmetry": "Au (∥ b)", "relative_intensity": 100, "raman_active": false, "kinetic_energy": "O 90%", "motion": "stretches V–O"}, {"frequency_cm-1": 498, "symmetry": "Ag", "relative_intensity": null, "raman_active": true, "kinetic_energy": "O 79%, V 21%"}, {"frequency_cm-1": 507, "symmetry": "Bg", "relative_intensity": null, "raman_active": true, "kinetic_energy": "O 90%"}, {"frequency_cm-1": 527, "symmetry": "Bu (⊥ b)", "relative_intensity": 13, "raman_active": false, "kinetic_energy": "O 57%, V 43%"}, {"frequency_cm-1": 527, "symmetry": "Ag", "relative_intensity": null, "raman_active": true, "kinetic_energy": "O 67%, V 33%"}, {"frequency_cm-1": 564, "symmetry": "Ag", "relative_intensity": null, "raman_active": true, "kinetic_energy": "O 91%"}, {"frequency_cm-1": 612, "symmetry": "Bu (⊥ b)", "relative_intensity": 26, "raman_active": false, "kinetic_energy": "O 67%, V 33%"}, {"frequency_cm-1": 637, "symmetry": "Bg", "relative_intensity": null, "raman_active": true, "kinetic_energy": "O 72%, V 28%", "motion": "stretches V–O"}, {"frequency_cm-1": 650, "symmetry": "Bg", "relative_intensity": null, "raman_active": true, "kinetic_energy": "O 95%", "motion": "stretches V–O"}, {"frequency_cm-1": 653, "symmetry": "Au (∥ b)", "relative_intensity": 4, "raman_active": false, "kinetic_energy": "O 73%, V 27%", "motion": "stretches V–O"}, {"frequency_cm-1": 665, "symmetry": "Ag", "relative_intensity": null, "raman_active": true, "kinetic_energy": "O 76%, V 24%", "motion": "stretches V–O"}, {"frequency_cm-1": 695, "symmetry": "Bu (⊥ b)", "relative_intensity": 68, "raman_active": false, "kinetic_energy": "O 90%"}, {"frequency_cm-1": 754, "symmetry": "Au (∥ b)", "relative_intensity": 18, "raman_active": false, "kinetic_energy": "O 92%", "motion": "stretches V–O"}, {"frequency_cm-1": 770, "symmetry": "Bu (⊥ b)", "relative_intensity": 12, "raman_active": false, "kinetic_energy": "O 86%", "motion": "stretches V–O"}, {"frequency_cm-1": 800, "symmetry": "Bg", "relative_intensity": null, "raman_active": true, "kinetic_energy": "O 85%", "motion": "stretches V–O"}, {"frequency_cm-1": 819, "symmetry": "Ag", "relative_intensity": null, "raman_active": true, "kinetic_energy": "O 91%", "motion": "stretches V–O"}, {"frequency_cm-1": 990, "symmetry": "Au (∥ b)", "relative_intensity": 27, "raman_active": false, "kinetic_energy": "O 75%, V 25%", "motion": "stretches V–O"}, {"frequency_cm-1": 1003, "symmetry": "Bg", "relative_intensity": null, "raman_active": true, "kinetic_energy": "O 75%, V 25%", "motion": "stretches V–O"}, {"frequency_cm-1": 1013, "symmetry": "Ag", "relative_intensity": null, "raman_active": true, "kinetic_energy": "O 76%, V 24%", "motion": "stretches V–O"}, {"frequency_cm-1": 1014, "symmetry": "Bu (⊥ b)", "relative_intensity": 17, "raman_active": false, "kinetic_energy": "O 76%, V 24%", "motion": "stretches V–O"}, {"frequency_cm-1": 1030, "symmetry": "Bu (⊥ b)", "relative_intensity": 29, "raman_active": false, "kinetic_energy": "O 73%, V 27%", "motion": "stretches V–O"}, {"frequency_cm-1": 1035, "symmetry": "Ag", "relative_intensity": null, "raman_active": true, "kinetic_energy": "O 74%, V 26%", "motion": "stretches V–O"}]}, "structure": {"cell": {"a": 5.016, "b": 8.409, "c": 7.85, "beta": 98.09}, "sites": [["Tl", "2e", 0.0274, 0.25, 0.4418], ["V", "2e", 0.0746, 0.25, 0.9291], ["V", "4f", 0.4442, 0.5544, 0.1838], ["O", "2e", 0.4114, 0.25, 0.7454], ["O", "2e", 0.8896, 0.25, 0.0777], ["O", "4f", 0.1207, 0.6005, 0.2262], ["O", "4f", 0.3185, 0.0879, 0.9946], ["O", "4f", 0.4232, 0.5634, 0.6688]], "relaxed_in": "r²SCAN", "starting_structure": "a measured one from the Crystallography Open Database"}, "ground_state": {"method": "r²SCAN", "program": "dft", "energy_above_hull_meV_per_atom": 0, "magnetic_order": "none"}, "notes_on_the_results": {"notes": ["The Born charges, as means over directions and each element's atoms, are 2.01 for Tl, 4.73 for V and −2.03 for O. A line's dipole needn't follow from the mean Born charges, since their principal values run from 1.57 to 2.74 for Tl, from 2.36 to 7.46 for V and from −5.12 to −0.55 for O.", "The remaining notes are on the crystal's structure and ground state.", "Learned potentials relaxed some other structures of this formula and put them higher, and DFT didn't calculate them, so one may still be lower."]}, "run_times": {"this_property": ["r²SCAN DFPT Γ-point phonons, permittivity and Born charges with their ground state (24 atoms, 48 k-points, further k-points of its own for the field's response): 89 s on 16 vCPUs (Intel Xeon).", "r²SCAN DFPT Γ-point phonons with their ground state (24 atoms, 200 k-points): 4.7 min on 16 vCPUs (Intel Xeon).", "Together these used 99 vCPU-minutes."]}}